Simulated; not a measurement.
{"step": "Ti(NH2)(Cp)* → Ti(Cp)* + NH2*", "abbreviations": {"Cp": "cyclopentadienyl, C5H5"}, "face": "TiN(100)", "about": "Part of a network of reactions for the thermal atomic layer deposition of TiN on itself. The slab was cut from the crystal at rev-vdW-DF2's lattice (a = 4.230 Å), and is 6.4 Å thick, with its lowest 50% of atoms held and N and Ti outermost. In rev-vdW-DF2 it had the lowest surface energy of 6 endings with the film's own formula, of 6 low-index faces that aren't polar, each in its smallest cell. In rev-vdW-DF2's tests of this slab with Cl, CO and an adatom, a finer k-mesh than the energies' moved an energy of adsorption by up to 0.03 eV (1.4%), a wider cell (where the site was the same) by 0.010 eV (0.5%), and more held layers by 0.12 eV (6.2%), where the percentages are of those energies' mean size. Its low work function can bring the program's warning of density in the vacuum, but 7.5 Å more vacuum moved the energies of NH₃, NH₂ and Br by under 0.001 eV (0.1% of their binding). Vibrations are taken on a rigid slab, so by the reduced mass the stretch of a bond to one of its N, other than H's, can be a quarter or more too low.", "method": "Plane-wave PAW DFT in our DFT code. rev-vdW-DF2 made the structures and vibrations, from starts that learned potentials proposed, and r²SCAN+rVV10, optB88-vdW and RPBE are single points on those structures. optB88-vdW is close kin to rev-vdW-DF2, so their agreement shows little, and RPBE has no dispersion, so it binds large fragments too weakly. A star marks what is adsorbed. Each fragment is alone in its cell on a clean face, where a film that grows is crowded and rough. Energies are electronic, with no zero-point energy unless they say so. The slab is Ti48N48, with its lowest 48 atoms held, in a cell of 1.07 nm² by 25 Å, with a dipole correction. Its k-mesh is 2×2 shifted for structures and 3×3 for energies, which are extrapolated from a Gaussian smearing of 0.2 eV. Each energy had a search for lower electronic states. rev-vdW-DF2's also tested for a magnet, and the other methods have spin only where it found one. Wavenumbers are with the slab held still, so by the reduced mass the stretch of a bond to one of its atoms is too low, by up to about half where that atom is much the lighter. Reactants and products are each at their lowest found, and apart, from runs that aren't among those timed here. Atoms count as bonded within 1.22 times the sum of their covalent radii plus 0.1 Å, and hollows of different stacking aren't told apart.", "search": "The learned potential PET-MAD began 18 scans and 40 guesses with the bonds half made, and refined the lowest, which it also tried at 24 other places. Another learned potential climbed from 32 copies of the lowest tops. DFT tried 4 of the lowest paths, and a lower one may exist. Moves between sites and conformers are taken to be faster than the step. One calculator jumped between all these structures, which is the likely cause of any warning on its trajectory's energy.", "known_errors": ["Against 15 barriers of small molecules on Ru, Rh, Ir and NiAl, derived from measurements (three are those of functionals that match molecular beams, one of them RPBE), the mean absolute error was 0.41 eV (46% of the mean size) in rev-vdW-DF2, 0.50 (55%) in r²SCAN+rVV10, 0.35 (39%) in optB88-vdW and 0.16 (18%) in RPBE. On average rev-vdW-DF2 put the 7 from the gas 0.56 eV (77%) too low, the 5 splittings on the surface 0.29 eV (31%) too low and the 3 recombinations 0.28 eV (22%) too high. In rev-vdW-DF2, 29 differences between them of over 0.2 eV (0.87 on average) were 58% off, and 86% had the right sign. So rev-vdW-DF2 missed our pass mark (0.2 eV and 25%, with differences under 50% off and 85% right in sign). RPBE met it. Trends between faces are barely tested. No measured case had a halogen, a precursor or a large ligand, or was on Mo or a silicide.", "In all 26 whole reactions that were checked against tabulated enthalpies (of metal halides, carbonyls and RuO₄), all four methods put the way from the gaseous precursor to the film too far uphill, by a mean 1.6 to 1.9 eV a molecule (47% to 57% of the mean size). Their spread doesn't show this error, and how it's shared among the steps is unknown.", "A random 162 steps were searched again on PET-MAD alone, about three times as hard and from another seed. In rev-vdW-DF2 its top was over 0.1 eV lower (about 14% of a typical barrier) in 24, and that much higher in 11. Only 10 of the lower ones were converged saddles that lead to the products, and those were at most 0.5 eV lower.", "As a test of the program alone, VASP made r²SCAN+rVV10 single points on the same structures for 1099 steps of smaller fragments without spin. Its barriers differed from our DFT code's by a mean 0.004 eV (0.6% of their mean size), and by at most 0.03."], "outcome": "The top is a saddle that was converged on DFT's forces, with a negative curvature along its mode. DFT relaxations from its two sides gave the structures before and after it. Those could stop at 0.05 eV/Å, so either may be a shelf and no true minimum.", "top_above_the_reactants_eV": {"rev-vdW-DF2": 1.86, "r²SCAN+rVV10": 1.76, "optB88-vdW": 1.83, "RPBE": 1.56, "range": "0.30 eV, 17% of their mean size (0.10 eV without RPBE)"}, "reaction_energy_eV": {"rev-vdW-DF2": 1.72, "r²SCAN+rVV10": 1.6, "optB88-vdW": 1.67, "RPBE": 1.19, "range": "0.53 eV, 34% of their mean size (0.12 eV without RPBE)", "signs": "agree"}, "rates": {"about": "By transition-state theory, at kT/h over the highest in free energy of the top and the two sides, with no tunnelling, diffusion or count of equivalent paths. Where two fragments meet, a constant is per site, and is to be multiplied by both coverages. The adsorbate's atoms vibrate harmonically on a rigid slab, with imaginary modes and those under 50 cm⁻¹ raised to that, which understates the entropy of what is loosely bound.", "°C": [200, 300, 400], "forward": {"rev-vdW-DF2_zero_point_change_to_the_top_eV": -0.02, "rev-vdW-DF2_prefactor_over_the_top_at_300_°C_per_s": "1.9e+13", "log10_rate_constant_per_s": {"rev-vdW-DF2": [-6.4, -2.9, -0.5], "r²SCAN+rVV10": [-5.3, -2.1, 0.2], "optB88-vdW": [-6.1, -2.7, -0.3], "RPBE": [-3.2, -0.3, 1.7], "range": [3.2, 2.6, 2.2], "range_without_RPBE": [1.1, 0.8, 0.7]}}, "backward": {"rev-vdW-DF2_zero_point_change_to_the_top_eV": 0.01, "rev-vdW-DF2_prefactor_over_the_top_at_300_°C_per_s": "1.5e+12", "log10_rate_constant_per_s": {"rev-vdW-DF2": [10.6, 10.8, 11.0], "r²SCAN+rVV10": [10.3, 10.6, 10.8], "optB88-vdW": [10.3, 10.6, 10.8], "RPBE": [8.1, 8.8, 9.3], "range": [2.5, 2.0, 1.7], "range_without_RPBE": [0.3, 0.2, 0.2]}}}, "in_rev-vdW-DF2": {"apart": {"Ti(NH2)(Cp)*": "Ti to 1 N and 4 Ti; N to 1 Ti", "Ti(Cp)*": "Ti to 1 N and 4 Ti", "NH2*": "N to 1 Ti"}, "along_the_path": {"before": {"eV_against_the_top_on_the_structures_mesh": -1.86, "parting_Ti1–N12_Å": 2.04, "bonded": "Ti to 1 N and 4 Ti; N to 1 Ti"}, "top": {"eV_against_the_top_on_the_structures_mesh": 0.0, "parting_Ti1–N12_Å": 3.25, "bonded": "Ti to 1 N and 4 Ti; N to 2 Ti"}, "after": {"eV_against_the_top_on_the_structures_mesh": -0.03, "parting_Ti1–N12_Å": 3.65, "bonded": "Ti to 1 N and 4 Ti; N to 2 Ti"}}, "at_the_top": {"bonds_to_the_slab_Å": {"Ti1–N(s)": [1.95], "Ti1–Ti(s)": [2.95, 3.02, 3.02, 3.02], "N12–Ti(s)": [2.23, 2.38]}, "own_bonds_Å": {"Ti1–C2": 2.33, "Ti1–C4": 2.32, "C2–C4": 1.43, "Ti1–C6": 2.37, "C4–C6": 1.43, "Ti1–C8": 2.4, "C6–C8": 1.42, "Ti1–C10": 2.38, "C2–C10": 1.42, "C8–C10": 1.42}, "bader_charge_e": -0.1, "bader_charges_e": {"Ti1": 1.15, "C2": -0.17, "C4": -0.19, "C6": -0.16, "C8": -0.15, "C10": -0.16, "N12": -1.22}, "work_function_eV": {"clean": 3.17, "with_it": 3.36}, "d_band_centre_of_the_bonded_atoms_when_clean_eV": 0.79, "moment_of_the_cell_μB": 1.92, "largest_move_of_a_slab_atom_Å": 0.19, "wavenumbers_cm-1": "139i 37 41 54 93 110 170 229 304 313 363 378 564 592 595 632 718 750 757 762 816 825 844 861 993 995 1044 1047 1106 1241 1339 1348 1412 1414 1472 3109 3121 3130 3138 3146 3309 3409", "structure_Å": "Ti1 0.00 0.00 1.96; C2 -1.55 0.76 3.52; H3 -2.61 0.81 3.27; C4 -0.60 1.80 3.30; H5 -0.80 2.79 2.88; C6 0.66 1.34 3.79; H7 1.60 1.89 3.77; C8 0.48 0.04 4.32; H9 1.25 -0.59 4.75; C10 -0.89 -0.32 4.15; H11 -1.34 -1.27 4.44; N12 1.57 -2.84 1.82; H13 1.13 -3.50 2.47; H14 2.12 -2.17 2.37; Ti(s) -2.14 -0.50 -0.10; Ti(s) -0.44 2.07 -0.10; Ti(s) 2.14 0.39 -0.13; Ti(s) 0.45 -2.24 -0.01; N(s) 0.01 -0.09 0.01; Ti(s) 2.83 -3.74 0.01"}}, "run_times": ["a search for a fragment's poses with the learned potential PET-MAD (110 atoms): 679 s on 16 vCPUs (AMD EPYC).", "a search for a step's saddles with the learned potential PET-MAD (110 atoms): 1,181 s on 16 vCPUs (AMD EPYC).", "rev-vdW-DF2 search for a saddle and its ends in our DFT code, with the learned potential PET-MAD choosing the steps, 2 runs (110 atoms): 792 to 10,952 s each on 16 vCPUs (AMD EPYC, Intel Xeon).", "rev-vdW-DF2 relaxation of a slab in our DFT code (96 atoms): 72 s on 16 vCPUs (Intel Xeon).", "rev-vdW-DF2 single point on a slab in our DFT code, with a search for lower electronic states, 2 runs (96 atoms): 53 to 339 s each on 16 vCPUs (AMD EPYC, Intel Xeon).", "r²SCAN+rVV10 single point on a slab in our DFT code, with a search for lower electronic states (96 atoms): 141 s on 16 vCPUs (AMD EPYC).", "optB88-vdW single point on a slab in our DFT code, with a search for lower electronic states (96 atoms): 53 s on 16 vCPUs (AMD EPYC).", "RPBE single point on a slab in our DFT code, with a search for lower electronic states (96 atoms): 125 s on 16 vCPUs (Intel Xeon).", "searches for saddles and their ends with a learned potential, and not DFT (110 atoms): 26 s on one shared H100.", "rev-vdW-DF2 single point on a slab in our DFT code, with a search for lower electronic states (110 atoms): 425 s on 32 vCPUs (Intel Xeon).", "r²SCAN+rVV10 single point on a slab in our DFT code, with a search for lower electronic states (110 atoms): 764 s on 32 vCPUs (AMD EPYC).", "optB88-vdW single point on a slab in our DFT code, with a search for lower electronic states (110 atoms): 241 s on 32 vCPUs (AMD EPYC).", "RPBE single point on a slab in our DFT code, with a search for lower electronic states (110 atoms): 200 s on 32 vCPUs (AMD EPYC).", "rev-vdW-DF2 force constants of an adsorbate by finite differences in our DFT code, 3 runs (110 atoms): 624 to 951 s each on 16 vCPUs (AMD EPYC, Intel Xeon)."]}